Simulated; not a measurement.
{"formula": "Pd2Ag8Au", "space_group": "C2/m", "property": "orbital make-up of the electronic states", "method": {"name": "r²SCAN, with Löwdin's projections of the states", "program": "our DFT code", "known_error": "In our tests on 61 crystals, our DFT code and VASP agreed within 0.05 eV on a centre and 1 point on a share nine times in ten, but another choice of orbitals often changes a share by 10 to 60% of itself, and typically moves a centre by 0.1 eV, or by 0.3 for an early metal's d and 0.7 for a metal's p."}, "notes": ["Our DFT code projects the states on free atoms' orbitals, made orthogonal by Löwdin's method, and our own script averages over energy, so counts and shares are approximate.", "A shell's centre is the mean energy of the middle 80% of its filled states, over all its element's atoms, and its marks are the means around their 10% and 90% points. Its count includes its share of the bonds, so a formally empty shell has one too.", "Energies are from the Fermi level, and states are counted down to −12 eV. A shell may have gaps between its marks, so its centre is a mean and needn't be a level. Weight in a distant band can pull a mark far out, and the centre too.", "Densities of states are of both spins, and are converged to about 5%, except beside narrow peaks and in dips. Those at the Fermi level are averaged over about 0.1 eV, so beside a steep edge they take in its tail.", "These states are calculated without spin–orbit coupling, which would split Au 5d."], "caution": "Some of these results are doubtful; see the notes after them.", "structure": {"cell": {"a": 14.638, "b": 4.083, "c": 6.408, "beta": 105.15}, "sites": [["Pd", "4i", 0.2727, 0, 0.364], ["Ag", "4i", 0.094, 0, 0.458], ["Ag", "4i", 0.1829, 0, 0.9102], ["Ag", "4i", 0.3609, 0, 0.8112], ["Ag", "4i", 0.4535, 0, 0.2728], ["Au", "2a", 0, 0, 0]], "relaxed_in": "r²SCAN", "starting_structure": "a calculated one from the Alexandria database"}, "values": {"filled_shells": {"Pd 4d": {"electrons_per_atom": 9.5, "centre_eV": -2.13, "lower_mark_eV": -4.6, "upper_mark_eV": -1.1}, "Ag 4d": {"electrons_per_atom": 9.9, "centre_eV": -4.64, "lower_mark_eV": -6.0, "upper_mark_eV": -3.0}, "Au 5d": {"electrons_per_atom": 9.8, "centre_eV": -4.36, "lower_mark_eV": -6.2, "upper_mark_eV": -2.8}}, "states_at_the_fermi_level_per_eV_per_atom": 0.28, "mean_states_per_eV_per_atom_in_ranges_from_the_fermi_level": {"−1.5 to 0 eV": 0.59, "−0.3 to 0 eV": 0.26, "0 to 0.3 eV": 0.27, "0 to 1.5 eV": 0.26}, "shares_at_the_fermi_level_percent": {"Pd 4d": 19, "Ag 4d": 11, "Au 5d": 2, "the rest": 68}, "states_at_the_fermi_level_per_eV_per_atom_of_its_element": {"Pd 4d": 0.29, "Ag 4d": 0.043, "Au 5d": 0.055}}, "ground_state": {"method": "r²SCAN", "program": "our DFT code", "energy_above_hull_meV_per_atom": 11, "magnetic_order": "none"}, "notes_on_the_results": {"notes": ["Within 1.5 eV of the Fermi level the density of states, per eV and atom and averaged over about 0.1 eV, is highest (1.67) at −1.40 eV. It stays above half of that from −1.73 to −1.18 eV, which reaches beyond those 1.5 eV. Within 1.5 eV of the Fermi level it is lowest (0.25) at +1.10 eV.", "The rest of the states lies in shells that aren't named, such as most elements' outer s, or in no orbital, as between the atoms. At the Fermi level it is so large that the named shells are a poor description. Most metals' empty p shells aren't projected on, so their neighbours' counts and shares take in part of that weight."]}, "run_times": {"this_property": ["Our DFT code, r²SCAN single point with density of states (11 atoms, 486 k-points, 3,179-point k-mesh for the density of states): 1.7 min on 16 vCPUs (AMD EPYC)."]}}